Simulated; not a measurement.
{"formula": "MnGeP2", "space_group": "I-42d", "property": "relaxed structure and ground state", "method": {"name": "rev-vdW-DF2", "program": "VASP 6.6.1", "in_general": "The crystal is relaxed with density functional theory in VASP, a plane-wave PAW code, using rev-vdW-DF2, a nonlocal van der Waals functional, with spin. DFT starts from a learned potential's guess (PET-MAD or PET-OMat) where that lies near the starting structure, and from the starting structure too where the guess goes far. A few collinear magnetic orders are tried wherever a moment survives, and the relaxation keeps the starting symmetry unless such an order lowers it. All this is at 0 K, for perfectly ordered crystals, without zero-point energy, spin–orbit coupling or a Hubbard U. VASP gives the energies, forces and stresses, and our own optimiser moves the atoms and the cell, with the stress corrected for the finite cutoff.", "caveats": ["This functional's exchange is a GGA's, which makes a magnetic insulator's gap far too narrow, or closes it. In our test rev-vdW-DF2 gave NiCl₂ 1.0 eV, where HSE06 gave 4.2."]}, "notes": ["This functional's exchange is a GGA's, which makes a magnetic insulator's gap far too narrow, or closes it. In our test rev-vdW-DF2 gave NiCl₂ 1.0 eV, where HSE06 gave 4.2."], "structure": {"cell": {"a": 5.515, "c": 10.512}, "sites": [["Mn", "4a", 0, 0, 0], ["Ge", "4b", 0, 0, 0.5], ["P", "8d", 0.2494, 0.25, 0.125]], "relaxed_in": "rev-vdW-DF2", "starting_structure": "a calculated one from the Alexandria database", "before_relaxation": {"space_group": "I-42d", "cell": {"a": 5.5, "c": 10.689}, "sites": [["Mn", "4a", 0, 0, 0], ["Ge", "4b", 0, 0, 0.5], ["P", "8d", 0.2387, 0.25, 0.125]]}}, "values": {"volume_Å3_per_atom": 19.98, "density_g_per_cm3": 3.94, "formation_energy_eV_per_atom": -0.071, "band_gap_eV": 0.31, "least_direct_gap_eV": 0.48, "magnetic_order": "antiferromagnetic", "net_spin_moment_μB_per_formula_unit": 0.0, "largest_atomic_spin_moment_μB": 3.33}, "notes_on_the_results": {"notes": ["Relaxed MnGeP₂: space group I-42d, 8 atoms in the primitive cell, 19.98 Å³ per atom, 3.94 g/cm³", "Neighbours: Mn has 4 P at 2.35 Å [MnP₄ tetrahedron]. Ge has 4 P at 2.35 Å [GeP₄ tetrahedron]. P has 2 Mn at 2.35 Å and 2 Ge at 2.35 Å. The shortest Mn–Mn distance is 3.81 Å, Mn–Ge 3.81 Å and Ge–Ge 3.81 Å.", "Formation energy: −0.071 eV per atom, from antiferromagnetic γ-Mn (space group I4/mmm, not its usual form), Ge (space group Fd-3m) and black P (space group Cmce; measured enthalpies usually start from red P or else from white P, which lies higher).", "Magnetism: antiferromagnetic, with no net moment. Spins are opposed in all of the Mn–Mn pairs at 3.81 Å and in none at 5.51 Å. The spins form alternating (001) layers, 2.6 Å apart. The moments within atomic spheres, whose radii are about 0.4 of each atom's shortest bond and so grow with it, are Mn ±3.33 μB.", "This is the lowest state found from 14 collinear starts. On one structure close to the final one, rougher runs with fewer k-points give the states these energies in meV per Mn, by the share of Mn–Mn pairs that are opposed: this order (all at 3.81 Å and none at 5.51 Å), −269; 3/4 at 3.81 Å and half at 5.51 Å, −207; half at 3.81 Å and none at 5.51 Å, −113; half at 3.81 Å and all at 5.51 Å, −109; parallel, 0. With each relaxed and with the full k-points, this state lies 217 meV per Mn below parallel spins. The list leaves out further states, from −61 up. In the list, the states at −207, −113, −109 and 0 are metals.", "Band gap (rev-vdW-DF2): 0.31 eV, indirect, from the zone-boundary point k = (0.5, 0.5, 0.5) to the zone-boundary point k = (0, 0, 1). The least direct gap is 0.48 eV, at a point near k = (0.05, 0.01, 1). Here k is in the reciprocal axes of the conventional cell."]}, "run_times": {"this_calculation": ["The learned potential PET-OMat, first guess at the structure, which DFT may not use (8 atoms): 13 s on 4 vCPUs (AMD EPYC).", "VASP, rev-vdW-DF2 single point, 14 runs (8 atoms): from 45 s (147 k-points, spin-polarised, light settings) to 2.1 min (288 k-points, spin-polarised) on 16 vCPUs, summing to 18 min.", "VASP, rev-vdW-DF2 single point, 8 runs (16 atoms, spin-polarised, light settings): from 1.8 min to 2.9 min (both of those: 72 k-points) on 32 vCPUs, summing to 20 min.", "The learned potential PET-OMat, finite-difference Hessian to precondition DFT's relaxation, 3 runs (8 atoms): 11 to 12 s each on 4 vCPUs (AMD EPYC), summing to 34 s.", "VASP, rev-vdW-DF2 relaxation, 3 runs (8 atoms, 147 k-points, spin-polarised): from 5.2 min (5 steps) to 8.6 min (7 steps) on 16 vCPUs, summing to 20 min.", "VASP, rev-vdW-DF2 single point with band energies (8 atoms, 147 k-points, bands at 150 k-points, spin-polarised): 4.8 min on 16 vCPUs (AMD EPYC).", "Together these used 22 vCPU-hours."]}}